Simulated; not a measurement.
{"material": "ErAs on Si(110)", "family": "metallic compounds on silicon and germanium", "design": {"semiconductor": "Si", "face": "(110)", "contact": "ErAs"}, "name": "ErAs on Si(110)", "semiconductor": "Si", "semiconductor_face": "(110)", "contact": "ErAs", "contact_structure": "rock salt", "contact_space_group": "Fm-3m", "spin": "none, so any magnetic order is left out", "terminating_element": null, "segregated_element": null, "method": "Periodic cells of alternating semiconductor and contact, each with two interfaces and its own orientation of the contact, which takes the strain. The learned potential PET-MAD chose each cell's endings and arrangement. Our DFT code then relaxed all but the semiconductor's middle in r²SCAN (PAW, 480 eV). A barrier joins r²SCAN's Fermi level to the bulk's HSE06 band edges through the electrostatic potential in that middle, with spin–orbit coupling in the valence edge. It and the interface energy are means of the cell's two interfaces. The interface energy is against the bulk semiconductor and the strained contact, whose strain energy is the learned potential's, at the chemical potentials given, which are in the middle of any range that is left free, and against the pure element for any added atoms. That with no reservoir has each cell at the potentials that favour it least, of those that the two crystals allow. A relaxation has settled once its forces are under 0.12 eV/Å and the next step promises under 0.03 eV, or once they are under 0.35 eV/Å and two steps have gained under 0.03 eV.", "check_against_measurements": {"summary": "This method failed its comparison with measurements on such contacts. Against published barriers of 12 compound contacts on Si and Ge, half of them sputtered nitrides and most with one reading, it was 0.30 eV off (root mean square). The difference between two contacts was 0.36 eV off, which is worse than the 0.26 eV of predicting none, and had the right sign in only 7 of 18 pairs that differ by 0.2 eV or more. Three of the nitrides, including the worst miss, had an amorphous layer at the interface, which the calculation lacks, but it fails without them too. SiGe and interface energies are unchecked. So these values are this method's, and aren't known to be a real contact's.", "properties": {}}, "known_limit": "Where our DFT code holds a lanthanide's 4f shell in the core, it uses pslibrary's PAW files with an added f projector. That projector was set by agreement with VASP, so a repeat in VASP isn't wholly independent.", "notes": ["arsenic's chemical potential is against its layers as r²SCAN relaxed them, which lie much further apart than in grey arsenic", "the 4f electrons of Er are held in the core, as for a trivalent atom", "every interface is clean and at 0 K; the search lets the outer 3 to 4 Å of each crystal mix, which for a reactive metal can take up most or all of the contact, as that may be only 11 Å thick", "the search is short and can miss the lowest arrangement, and the barriers have no image lowering or band bending", "the k-mesh is shifted to leave out the zone's centre, so states at a band's very edge aren't sampled; a negative barrier means that the Fermi level lies in the band, and its size is rough", "VASP supplied the band edges' small steps from the k-mesh to the true extrema, and the spin–orbit shift", "the learned potential was given Y in place of Er"], "electron_barrier_eV": 0.44, "hole_barrier_eV": 0.68, "hse06_band_gap_eV": 1.12, "interface_energy_J_per_m2": 1.19, "interface_energy_with_no_reservoir_J_per_m2": 1.95, "values_are": "means over the cells", "cells_without_a_result": 0, "barrier_standard_error_eV": 0.1, "barrier_standard_error_is": "from the 0.14 eV by which such a contact's cells usually scatter", "chemical_potentials_against_the_elements_eV": {"Si": 0.0, "Er": -1.8, "As": -1.8}, "cells": [{"contact_face": "(100)", "contact_strains_percent": [5.9, -0.2], "area_angstrom2": 104.6, "formula": "As30Er31Si126", "electron_barrier_eV": 0.37, "hole_barrier_eV": 0.75, "interface_energy_J_per_m2": 1.58, "k_mesh": [4, 2, 1], "largest_force_eV_per_angstrom": 0.094, "relaxation_settled": true, "thickest_mixed_layer_angstrom": 0.4, "contact_atoms": 61, "contact_atoms_over_3.6_angstrom_from_the_semiconductors": 38, "structure_from_the_learned_potential": {"lattice_angstrom": [[-7.693, 5.44, 0.0], [-3.846, -10.879, 0.0], [-1.899, -3.236, 39.074]], "species": ["Er", "Er", "Er", "As", "As", "Er", "As", "As", "Er", "As", "Er", "As", "As", "As", "As", "Er", "Er", "Er", "Er", "Er", "Er", "As", "As", "As", "Si", "Er", "Si", "Si", "Si", "Si", "Si", "Si", "Si", "Si", "Si", "Si", "Si", "Si", "Si", "Si", "Si", "Si", "Si", "Si", "Si", "Si", "Si", "Si", "Si", "Si", "Si", "Si", "Si", "Si", "Si", "Si", "Si", "Si", "Si", "Si", "Si", "Si", "Si", "Si", "Si", "Si", "Si", "Si", "Si", "Si", "Si", "Si", "Si", "Si", "Si", "Si", "Si", "Si", "Si", "Si", "Si", "Si", "Si", "Si", "Si", "Si", "Si", "Si", "Si", "Si", "Si", "Si", "Si", "Si", "Si", "Si", "Si", "Si", "Si", "Si", "Si", "Si", "Si", "Si", "Si", "Si", "Si", "Si", "Si", "Si", "Si", "Si", "Si", "Si", "Si", "Si", "Si", "Si", "Si", "Si", "Si", "Si", "Si", "Si", "Si", "Si", "Si", "Si", "Si", "Si", "Si", "Si", "Si", "Si", "Si", "Si", "Si", "Si", "Si", "Si", "Si", "Si", "Si", "Si", "Si", "Si", "Si", "Si", "Si", "Si", "Si", "Er", "Er", "As", "As", "As", "As", "Er", "As", "As", "Er", "Er", "Er", "As", "As", "As", "Er", "Er", "As", "Er", "Er", "Er", "Er", "As", "As", "Er", "Er", "Er", "Er", "Er", "Er", "As", "As", "As", "As", "As", "As"], "cartesian_positions_angstrom": [[-7.625, -4.138, -17.436], [-9.574, -0.507, -17.421], [-3.821, -2.337, -17.411], [-8.572, 2.205, -17.383], [-4.777, -5.09, -17.345], [-7.647, 4.9, -17.332], [-10.54, -3.26, -17.293], [-8.609, -6.877, -17.299], [-5.718, 1.302, -17.334], [-6.679, -1.395, -17.298], [-5.721, -7.812, -17.287], [-2.844, 0.379, -17.243], [-7.64, -4.13, -14.692], [-3.766, -2.416, -14.638], [-9.566, -0.52, -14.631], [-8.688, 2.221, -14.554], [-4.751, -5.035, -14.463], [-10.493, -3.255, -14.428], [-8.551, -6.843, -14.421], [-6.536, -1.46, -14.328], [-2.92, 0.26, -14.302], [-5.687, -7.896, -14.238], [-7.662, 4.906, -14.013], [-5.762, 1.357, -13.944], [-2.02, -5.196, -12.42], [-7.698, -4.081, -12.001], [-7.656, 3.892, -11.77], [-5.754, -7.845, -11.76], [-5.766, 2.496, -11.707], [-3.642, -1.204, -11.718], [-5.44, -2.684, -11.652], [-1.94, -2.874, -11.531], [-7.83, -6.851, -11.519], [-7.98, -1.176, -11.515], [-9.908, -2.66, -11.465], [-3.853, -6.448, -11.42], [-5.699, -9.474, -9.858], [-7.715, 5.345, -9.8], [-3.748, -0.01, -9.683], [-5.729, 1.261, -9.688], [-9.694, -4.112, -9.602], [-5.783, -3.966, -9.607], [-7.728, -5.479, -9.543], [-7.69, -0.018, -9.52], [-1.869, -4.039, -9.487], [-3.854, -5.304, -9.431], [-5.726, -8.197, -7.802], [-5.768, 2.7, -7.779], [-7.681, 4.091, -7.768], [-3.828, -1.304, -7.702], [-9.635, -2.735, -7.677], [-5.771, -2.665, -7.658], [-7.712, -1.373, -7.633], [-3.849, -6.797, -7.64], [-7.667, -6.851, -7.662], [-1.916, -2.661, -7.625], [-5.763, -4.076, -5.769], [-5.772, 1.377, -5.797], [-1.922, -4.074, -5.751], [-5.755, -9.515, -5.812], [-9.613, -4.092, -5.762], [-3.845, 0.024, -5.766], [-7.683, -5.445, -5.765], [0.012, -0.01, -5.802], [-3.847, -5.432, -5.74], [-7.696, 0.014, -5.746], [-3.846, -1.36, -3.846], [-7.693, -6.8, -3.846], [-7.693, 4.08, -3.846], [-3.846, -6.8, -3.846], [-7.693, -1.36, -3.846], [-5.77, -8.159, -3.846], [-5.77, -2.72, -3.846], [-9.616, -2.72, -3.846], [-1.923, -2.72, -3.846], [-5.77, 2.72, -3.846], [-5.77, -9.519, -1.923], [-5.77, -4.08, -1.923], [-9.616, -4.08, -1.923], [-1.923, -4.08, -1.923], [-5.77, 1.36, -1.923], [-3.846, -5.44, -1.923], [-3.846, 0.0, -1.923], [-7.693, 0.0, -1.923], [0.0, 0.0, -1.923], [-7.693, -5.44, -1.923], [-3.846, -6.8, 0.0], [-3.846, -1.36, 0.0], [-7.693, -1.36, 0.0], [-7.693, 4.08, 0.0], [-7.693, -6.8, 0.0], [-1.923, -2.72, 0.0], [-5.77, -8.159, 0.0], [-5.77, 2.72, 0.0], [-9.616, -2.72, 0.0], [-5.77, -2.72, 0.0], [-1.923, -4.08, 1.923], [-5.77, -9.519, 1.923], [-5.77, 1.36, 1.923], [-9.616, -4.08, 1.923], [-5.77, -4.08, 1.923], [0.0, 0.0, 1.923], [-3.846, -5.44, 1.923], [-7.693, -5.44, 1.923], [-7.693, 0.0, 1.923], [-3.846, 0.0, 1.923], [-7.693, 4.08, 3.846], [-3.846, -6.8, 3.846], [-7.693, -6.8, 3.846], [-7.693, -1.36, 3.846], [-3.846, -1.36, 3.846], [-9.616, -2.72, 3.846], [-1.923, -2.72, 3.846], [-5.77, -2.72, 3.846], [-5.77, 2.72, 3.846], [-5.77, -8.159, 3.846], [-9.648, -4.045, 5.818], [-1.934, -4.13, 5.692], [-5.762, -4.084, 5.776], [-5.745, 1.313, 5.708], [-5.77, -9.48, 5.843], [-7.679, 0.011, 5.715], [-0.017, -0.0, 5.856], [-3.816, -0.019, 5.753], [-7.723, -5.399, 5.755], [-3.86, -5.462, 5.793], [-7.633, -1.355, 7.595], [-1.929, -2.836, 7.604], [-3.809, -1.399, 7.656], [-5.784, 2.636, 7.615], [-7.769, -6.783, 7.643], [-9.636, -2.606, 7.715], [-5.792, -8.057, 7.776], [-5.767, -2.781, 7.74], [-7.716, 3.952, 7.755], [-3.888, -6.674, 7.837], [-3.625, 0.141, 9.441], [-1.937, -4.305, 9.444], [-7.594, -0.148, 9.604], [-5.647, 1.329, 9.59], [-7.897, -5.582, 9.663], [-9.349, -3.701, 9.784], [-5.928, -4.074, 9.783], [-5.963, -8.969, 9.944], [-3.89, -5.527, 9.976], [-7.557, 4.285, 10.136], [-3.822, -9.741, 10.65], [-7.514, -2.339, 10.728], [-5.416, 3.468, 10.699], [-1.7, -2.59, 10.953], [-3.712, -1.405, 11.119], [-3.003, -6.372, 12.868], [-6.642, -8.256, 12.937], [-3.738, -9.164, 12.986], [-7.694, -1.913, 13.057], [-1.759, -3.757, 13.067], [-5.793, -5.585, 13.092], [-6.61, 0.768, 13.086], [-5.697, 3.503, 13.063], [-3.77, -0.107, 13.137], [-8.522, -4.672, 13.101], [-4.882, -2.939, 13.144], [-0.943, -0.961, 13.205], [-2.808, -6.462, 15.834], [-6.658, -8.314, 15.892], [-6.66, 0.776, 15.915], [-3.778, -9.181, 15.924], [-5.7, -5.594, 15.944], [-8.602, -4.657, 15.931], [-1.862, -3.737, 15.972], [-7.635, -1.949, 15.983], [-3.766, -0.154, 16.004], [-5.657, 3.486, 15.95], [-4.75, -2.855, 15.994], [-0.868, -1.03, 16.003], [-2.815, -6.475, 18.792], [-8.575, -4.662, 18.849], [-6.656, -8.307, 18.823], [-0.893, -1.041, 18.875], [-6.648, 0.769, 18.85], [-4.738, -2.858, 18.885], [-5.697, 3.495, 18.793], [-3.779, -0.145, 18.892], [-1.847, -3.759, 18.87], [-7.618, -1.941, 18.859], [-5.698, -5.58, 18.81], [-3.773, -9.195, 18.796]]}, "structure_relaxed_in_r2scan": {"lattice_angstrom": [[-7.693, 5.44, 0.0], [-3.846, -10.879, 0.0], [-1.88, -3.24, 38.822]], "species": ["Er", "Er", "Er", "As", "As", "Er", "As", "As", "Er", "As", "Er", "As", "As", "As", "As", "Er", "Er", "Er", "Er", "Er", "Er", "As", "As", "As", "Si", "Er", "Si", "Si", "Si", "Si", "Si", "Si", "Si", "Si", "Si", "Si", "Si", "Si", "Si", "Si", "Si", "Si", "Si", "Si", "Si", "Si", "Si", "Si", "Si", "Si", "Si", "Si", "Si", "Si", "Si", "Si", "Si", "Si", "Si", "Si", "Si", "Si", "Si", "Si", "Si", "Si", "Si", "Si", "Si", "Si", "Si", "Si", "Si", "Si", "Si", "Si", "Si", "Si", "Si", "Si", "Si", "Si", "Si", "Si", "Si", "Si", "Si", "Si", "Si", "Si", "Si", "Si", "Si", "Si", "Si", "Si", "Si", "Si", "Si", "Si", "Si", "Si", "Si", "Si", "Si", "Si", "Si", "Si", "Si", "Si", "Si", "Si", "Si", "Si", "Si", "Si", "Si", "Si", "Si", "Si", "Si", "Si", "Si", "Si", "Si", "Si", "Si", "Si", "Si", "Si", "Si", "Si", "Si", "Si", "Si", "Si", "Si", "Si", "Si", "Si", "Si", "Si", "Si", "Si", "Si", "Si", "Si", "Si", "Si", "Si", "Si", "Er", "Er", "As", "As", "As", "As", "Er", "As", "As", "Er", "Er", "Er", "As", "As", "As", "Er", "Er", "As", "Er", "Er", "Er", "Er", "As", "As", "Er", "Er", "Er", "Er", "Er", "Er", "As", "As", "As", "As", "As", "As"], "cartesian_positions_angstrom": [[-7.63, -4.128, -17.301], [-9.581, -0.494, -17.317], [-3.861, -2.318, -17.27], [-8.574, 2.214, -17.255], [-4.8, -5.078, -17.215], [-7.648, 4.911, -17.227], [-10.56, -3.248, -17.179], [-8.621, -6.866, -17.182], [-5.725, 1.317, -17.202], [-6.687, -1.376, -17.157], [-5.733, -7.788, -17.189], [-2.858, 0.394, -17.12], [-7.659, -4.116, -14.585], [-3.75, -2.41, -14.535], [-9.599, -0.506, -14.575], [-8.708, 2.216, -14.494], [-4.776, -4.999, -14.325], [-10.482, -3.256, -14.366], [-8.558, -6.807, -14.354], [-6.52, -1.448, -14.168], [-2.903, 0.27, -14.248], [-5.686, -7.889, -14.166], [-7.674, 4.904, -14.006], [-5.742, 1.375, -13.932], [-2.116, -5.192, -12.371], [-7.68, -3.997, -11.936], [-7.66, 3.881, -11.768], [-5.814, -7.82, -11.7], [-5.758, 2.509, -11.7], [-3.683, -1.241, -11.748], [-5.195, -3.038, -11.845], [-1.966, -2.864, -11.533], [-7.866, -6.787, -11.511], [-8.003, -1.106, -11.633], [-9.926, -2.628, -11.478], [-3.908, -6.458, -11.395], [-5.738, -9.494, -9.861], [-7.712, 5.368, -9.808], [-3.784, -0.051, -9.706], [-5.745, 1.249, -9.69], [-9.69, -4.087, -9.62], [-5.734, -3.986, -9.652], [-7.715, -5.457, -9.532], [-7.707, -0.033, -9.58], [-1.879, -4.043, -9.488], [-3.848, -5.338, -9.396], [-5.741, -8.203, -7.809], [-5.771, 2.7, -7.79], [-7.684, 4.096, -7.777], [-3.838, -1.312, -7.703], [-9.623, -2.752, -7.672], [-5.773, -2.678, -7.7], [-7.709, -1.37, -7.668], [-3.843, -6.831, -7.623], [-7.675, -6.849, -7.669], [-1.919, -2.661, -7.63], [-5.762, -4.068, -5.785], [-5.776, 1.377, -5.805], [-1.922, -4.078, -5.755], [-5.764, -9.518, -5.816], [-9.607, -4.1, -5.758], [-3.851, 0.015, -5.771], [-7.675, -5.45, -5.768], [0.011, -0.008, -5.807], [-3.85, -5.437, -5.743], [-7.695, 0.004, -5.765], [-3.846, -1.36, -3.846], [-7.693, -6.8, -3.846], [-7.693, 4.08, -3.846], [-3.846, -6.8, -3.846], [-7.693, -1.36, -3.846], [-5.77, -8.159, -3.846], [-5.77, -2.72, -3.846], [-9.616, -2.72, -3.846], [-1.923, -2.72, -3.846], [-5.77, 2.72, -3.846], [-5.77, -9.519, -1.923], [-5.77, -4.08, -1.923], [-9.616, -4.08, -1.923], [-1.923, -4.08, -1.923], [-5.77, 1.36, -1.923], [-3.846, -5.44, -1.923], [-3.846, 0.0, -1.923], [-7.693, 0.0, -1.923], [0.0, 0.0, -1.923], [-7.693, -5.44, -1.923], [-3.846, -6.8, 0.0], [-3.846, -1.36, 0.0], [-7.693, -1.36, 0.0], [-7.693, 4.08, 0.0], [-7.693, -6.8, 0.0], [-1.923, -2.72, 0.0], [-5.77, -8.159, 0.0], [-5.77, 2.72, 0.0], [-9.616, -2.72, 0.0], [-5.77, -2.72, 0.0], [-1.923, -4.08, 1.923], [-5.77, -9.519, 1.923], [-5.77, 1.36, 1.923], [-9.616, -4.08, 1.923], [-5.77, -4.08, 1.923], [0.0, 0.0, 1.923], [-3.846, -5.44, 1.923], [-7.693, -5.44, 1.923], [-7.693, 0.0, 1.923], [-3.846, 0.0, 1.923], [-7.693, 4.08, 3.846], [-3.846, -6.8, 3.846], [-7.693, -6.8, 3.846], [-7.693, -1.36, 3.846], [-3.846, -1.36, 3.846], [-9.616, -2.72, 3.846], [-1.923, -2.72, 3.846], [-5.77, -2.72, 3.846], [-5.77, 2.72, 3.846], [-5.77, -8.159, 3.846], [-9.646, -4.039, 5.817], [-1.942, -4.127, 5.696], [-5.76, -4.087, 5.774], [-5.746, 1.307, 5.705], [-5.769, -9.478, 5.851], [-7.685, 0.011, 5.714], [-0.014, 0.007, 5.85], [-3.814, -0.026, 5.763], [-7.719, -5.4, 5.753], [-3.861, -5.472, 5.802], [-7.63, -1.35, 7.596], [-1.931, -2.826, 7.605], [-3.821, -1.404, 7.672], [-5.789, 2.643, 7.599], [-7.761, -6.796, 7.63], [-9.632, -2.598, 7.716], [-5.785, -8.071, 7.796], [-5.775, -2.795, 7.744], [-7.722, 3.965, 7.741], [-3.888, -6.665, 7.857], [-3.635, 0.128, 9.469], [-1.942, -4.28, 9.459], [-7.602, -0.132, 9.608], [-5.64, 1.343, 9.574], [-7.916, -5.596, 9.653], [-9.351, -3.71, 9.796], [-5.945, -4.104, 9.791], [-5.993, -8.968, 9.979], [-3.89, -5.515, 10.008], [-7.551, 4.298, 10.126], [-3.837, -9.723, 10.657], [-7.51, -2.332, 10.748], [-5.421, 3.484, 10.715], [-1.683, -2.57, 10.983], [-3.714, -1.412, 11.153], [-2.985, -6.362, 12.933], [-6.62, -8.222, 12.985], [-3.726, -9.139, 12.989], [-7.676, -1.905, 13.077], [-1.731, -3.757, 13.07], [-5.781, -5.546, 13.06], [-6.606, 0.78, 13.144], [-5.659, 3.517, 13.073], [-3.741, -0.071, 13.136], [-8.514, -4.653, 13.149], [-4.891, -2.914, 13.194], [-0.919, -0.928, 13.202], [-2.806, -6.454, 15.812], [-6.648, -8.313, 15.866], [-6.653, 0.775, 15.896], [-3.775, -9.177, 15.922], [-5.683, -5.592, 15.922], [-8.597, -4.656, 15.911], [-1.847, -3.722, 15.956], [-7.633, -1.944, 15.989], [-3.759, -0.16, 15.985], [-5.652, 3.492, 15.952], [-4.747, -2.851, 15.972], [-0.86, -1.026, 15.951], [-2.819, -6.46, 18.718], [-8.573, -4.651, 18.792], [-6.648, -8.298, 18.76], [-0.879, -1.035, 18.784], [-6.645, 0.781, 18.778], [-4.732, -2.856, 18.809], [-5.685, 3.501, 18.721], [-3.768, -0.138, 18.81], [-1.838, -3.753, 18.787], [-7.611, -1.933, 18.795], [-5.69, -5.574, 18.737], [-3.762, -9.188, 18.714]]}}, {"contact_face": "(110)", "contact_strains_percent": [-5.3, -5.3], "area_angstrom2": 41.8, "formula": "As10Er14Si50", "electron_barrier_eV": 0.51, "hole_barrier_eV": 0.61, "interface_energy_J_per_m2": 0.81, "k_mesh": [4, 4, 1], "largest_force_eV_per_angstrom": 0.081, "relaxation_settled": true, "thickest_mixed_layer_angstrom": 0.0, "contact_atoms": 24, "contact_atoms_over_3.6_angstrom_from_the_semiconductors": 16, "structure_from_the_learned_potential": {"lattice_angstrom": [[3.846, 5.44, 0.0], [-3.846, 5.44, 0.0], [-0.017, 5.443, 36.712]], "species": ["As", "As", "Er", "Er", "Er", "Er", "Si", "Si", "Si", "Si", "Si", "Si", "Si", "Si", "Si", "Si", "Si", "Si", "Si", "Si", "Si", "Si", "Si", "Si", "Si", "Si", "Si", "Si", "Si", "Si", "Si", "Si", "Si", "Si", "Si", "Si", "Si", "Si", "Si", "Si", "Si", "Si", "Si", "Si", "Si", "Si", "Si", "Si", "Si", "Si", "Si", "Si", "Si", "Si", "Si", "Si", "Er", "Er", "Er", "Er", "As", "As", "Er", "Er", "As", "As", "Er", "Er", "As", "As", "Er", "Er", "As", "As"], "cartesian_positions_angstrom": [[0.008, 10.757, -14.16], [0.007, 5.307, -14.15], [0.005, 2.585, -14.09], [0.006, 8.029, -13.98], [-1.901, 5.305, -12.085], [1.915, 5.304, -12.086], [-1.751, 2.603, -11.663], [1.758, 2.603, -11.664], [0.004, 8.797, -10.911], [0.013, 5.413, -9.754], [1.911, 6.857, -9.614], [-1.876, 6.861, -9.616], [0.014, 10.831, -9.585], [0.006, 4.133, -7.76], [1.902, 2.743, -7.682], [-1.891, 2.743, -7.682], [0.006, 9.5, -7.662], [-1.926, 6.8, -5.773], [1.934, 6.8, -5.772], [-3.843, 5.437, -5.755], [0.004, 5.444, -5.788], [0.0, 9.519, -3.846], [0.0, 4.08, -3.846], [1.923, 2.72, -3.846], [-1.923, 2.72, -3.846], [-1.923, 6.8, -1.923], [1.923, 6.8, -1.923], [-3.846, 5.44, -1.923], [0.0, 5.44, -1.923], [0.0, 9.519, 0.0], [0.0, 4.08, 0.0], [-1.923, 8.159, 0.0], [-1.923, 2.72, 0.0], [-1.923, 6.8, 1.923], [1.923, 6.8, 1.923], [-3.846, 5.44, 1.923], [0.0, 5.44, 1.923], [0.0, 9.519, 3.846], [0.0, 4.08, 3.846], [-1.923, 8.159, 3.846], [-1.923, 2.72, 3.846], [-1.934, 6.795, 5.771], [1.926, 6.795, 5.772], [-3.851, 5.432, 5.757], [-0.004, 5.439, 5.792], [-0.008, 9.486, 7.66], [-1.904, 2.732, 7.684], [1.888, 2.731, 7.683], [-0.007, 4.123, 7.762], [-0.007, 10.812, 9.585], [-1.907, 6.838, 9.611], [1.894, 6.841, 9.614], [-0.007, 5.4, 9.758], [-0.01, 8.8, 10.939], [1.735, 2.6, 11.651], [-1.758, 2.6, 11.656], [1.897, 5.302, 12.094], [-1.916, 5.302, 12.094], [-0.012, 8.031, 13.986], [-0.011, 2.586, 14.093], [-0.009, 5.309, 14.155], [-0.009, 10.76, 14.168], [-1.937, 5.312, 16.247], [1.917, 5.312, 16.247], [-1.911, 8.034, 16.194], [1.892, 8.034, 16.195], [-0.01, 8.031, 18.376], [-0.01, 2.592, 18.341], [-0.01, 10.753, 18.362], [-0.01, 5.313, 18.357], [-1.93, 5.313, 20.472], [1.909, 5.313, 20.471], [-1.954, 8.035, 20.521], [1.936, 8.035, 20.523]]}, "structure_relaxed_in_r2scan": {"lattice_angstrom": [[3.846, 5.44, 0.0], [-3.846, 5.44, 0.0], [-0.015, 5.458, 36.485]], "species": ["As", "As", "Er", "Er", "Er", "Er", "Si", "Si", "Si", "Si", "Si", "Si", "Si", "Si", "Si", "Si", "Si", "Si", "Si", "Si", "Si", "Si", "Si", "Si", "Si", "Si", "Si", "Si", "Si", "Si", "Si", "Si", "Si", "Si", "Si", "Si", "Si", "Si", "Si", "Si", "Si", "Si", "Si", "Si", "Si", "Si", "Si", "Si", "Si", "Si", "Si", "Si", "Si", "Si", "Si", "Si", "Er", "Er", "Er", "Er", "As", "As", "Er", "Er", "As", "As", "Er", "Er", "As", "As", "Er", "Er", "As", "As"], "cartesian_positions_angstrom": [[0.006, 10.739, -14.022], [0.006, 5.272, -14.052], [0.007, 2.568, -14.083], [0.007, 8.002, -13.978], [-1.877, 5.307, -12.024], [1.888, 5.307, -12.022], [-1.752, 2.612, -11.655], [1.769, 2.612, -11.65], [0.009, 8.775, -10.9], [0.003, 5.442, -9.742], [1.9, 6.868, -9.617], [-1.898, 6.862, -9.614], [0.003, 10.81, -9.606], [0.004, 4.155, -7.751], [1.879, 2.742, -7.679], [-1.873, 2.743, -7.679], [0.002, 9.477, -7.684], [-1.934, 6.8, -5.77], [1.938, 6.8, -5.77], [-3.844, 5.425, -5.764], [0.002, 5.452, -5.784], [0.0, 9.519, -3.846], [0.0, 4.08, -3.846], [1.923, 2.72, -3.846], [-1.923, 2.72, -3.846], [-1.923, 6.8, -1.923], [1.923, 6.8, -1.923], [-3.846, 5.44, -1.923], [0.0, 5.44, -1.923], [0.0, 9.519, 0.0], [0.0, 4.08, 0.0], [-1.923, 8.159, 0.0], [-1.923, 2.72, 0.0], [-1.923, 6.8, 1.923], [1.923, 6.8, 1.923], [-3.846, 5.44, 1.923], [0.0, 5.44, 1.923], [0.0, 9.519, 3.846], [0.0, 4.08, 3.846], [-1.923, 8.159, 3.846], [-1.923, 2.72, 3.846], [-1.938, 6.8, 5.776], [1.933, 6.8, 5.776], [-3.849, 5.423, 5.769], [-0.003, 5.449, 5.792], [-0.004, 9.476, 7.693], [-1.88, 2.739, 7.694], [1.872, 2.74, 7.694], [-0.004, 4.155, 7.766], [-0.006, 10.804, 9.622], [-1.907, 6.862, 9.636], [1.896, 6.863, 9.637], [-0.006, 5.439, 9.764], [-0.006, 8.783, 10.941], [1.752, 2.615, 11.677], [-1.765, 2.615, 11.678], [1.875, 5.311, 12.058], [-1.889, 5.311, 12.058], [-0.008, 8.011, 14.02], [-0.008, 2.575, 14.13], [-0.007, 5.28, 14.095], [-0.008, 10.748, 14.067], [-1.933, 5.299, 16.191], [1.917, 5.299, 16.191], [-1.911, 8.019, 16.153], [1.895, 8.019, 16.153], [-0.008, 8.02, 18.278], [-0.008, 2.58, 18.269], [-0.008, 10.738, 18.273], [-0.008, 5.298, 18.273], [-1.929, 5.304, 20.351], [1.913, 5.304, 20.351], [-1.952, 8.024, 20.39], [1.935, 8.024, 20.39]]}}], "notes_on_the_results": {"notes": ["the search could add or remove atoms at the chemical potentials given, as if from a reservoir, and the interface energy includes what that gained; had the two crystals been their only source, with pure elements left over, the same cells would give 1.95 J/m², or less if those elements reacted in turn"]}, "run_times": ["structure search with the learned potential PET-MAD, 4 runs (74 to 187 atoms): 307 to 720 s each on 16 vCPUs (AMD EPYC, Intel Xeon).", "r²SCAN relaxation in our DFT code, 2 runs (74 to 187 atoms): 30 to 223 s each on 16 vCPUs (AMD EPYC).", "r²SCAN single point in our DFT code (187 atoms): 1,485 s on 16 vCPUs (Intel Xeon).", "r²SCAN single point in our DFT code (74 atoms): 35 s on 16 vCPUs (AMD EPYC)."]}